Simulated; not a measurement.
{"material": "amorphous SiO₂/largely crystalline HfO₂ with an oxide layer of 75% Lu and 25% Be", "family": "dipole layers between amorphous silica and largely crystalline hafnia", "design": {"dopant": "Lu", "codopant": "Be", "share": 25}, "added_cations_1e14_per_cm2": {"Be": 1.81, "Lu": 5.44}, "method": "Learned potentials made this structure. NEP89 quenched the two films, and PET-MAD relaxed them, and then, with every mass set to 25 u, melted the middle of the stack at 5000 K, held it at 3200 K for 4.5 ps, cooled it to 1400 K in 9 ps and then to 100 K, and relaxed it. r²SCAN at 500 eV (PAW, Γ point, dipole correction) then relaxed it for up to 12 steps, towards 0.12 eV/Å. Atoms tagged 0 stayed where the potentials put them, and those tagged 2 moved as one body. The undoped stacks' and crystalline oxides' values were calculated beforehand in the DFT code, with the same PAW files. A threshold shift is the vacuum step of a blank, which is the same stack with a layer of HfO₂, less this stack's.", "check_against_measurements": "This method missed its check: for six elements, differences between mean shifts were 0.32 V off, where 0.25 was allowed and predicting no change gives 0.44. That supports a large change's direction, and not its size. The other quantities are unchecked. No measured shift was compared for Be. No measured shift was compared for Lu.", "limits": "There is no silicon channel, gate metal or fixed charge, and the layer was put at the interface by hand. The potentials have no explicit long-range electrostatics. PET-MAD's energies favour large dipoles more than r²SCAN's do, so it probably exaggerates differences between layers. The slab's free faces can set its gap. The melt's height is fixed by an assumed volume for each oxide, which the added thickness mostly repeats.", "note": "This is one small glass. Its step scatters from glass to glass by 0.6 to 1.2 V, depending on the layer, so only the mean of many is a prediction. A state's shares are as the DFT code divides it among the atoms, and another division would give other shares.", "zero_of_the_shifts": "The blank only adds HfO₂ to HfO₂, which should shift nothing, yet its vacuum step lies 0.26 ± 0.05 V from that of the stack with no layer, for an unknown cause. So the zero of these shifts is unsure by about that much, and those from the blank were mostly more negative than the measured ones. This layer's mean shift is negative from the blank and positive from the stack with no layer, so the calculation doesn't show which way it moves a threshold.", "threshold_shift_of_all_cells_V": {"mean": -0.246, "standard_error": 0.077, "cells": 128, "mean_from_the_stack_with_no_layer": 0.019}, "r2SCAN": {"vacuum_step_hafnia_less_silica_eV": -1.389, "slab_gap_eV": 4.472, "highest_filled_state_shares": {"Si": 0.0, "O": 0.95, "Hf": 0.04, "Lu": 0.01, "Be": 0.0}, "lowest_empty_state_shares": {"Si": 0.0, "O": 0.4, "Hf": 0.6, "Lu": 0.0, "Be": 0.0}, "threshold_shift_V": -0.227, "largest_force_left_eV_per_angstrom": 0.093, "dopants": {"Be": {"effective_coordination_number": 3.57, "oxygen_bond_angstrom": 1.639, "share_of_its_oxygens_on_Si": 0.25, "share_of_its_oxygens_on_Hf": 0.75}, "Lu": {"effective_coordination_number": 6.11, "oxygen_bond_angstrom": 2.268, "share_of_its_oxygens_on_Si": 0.47, "share_of_its_oxygens_on_Hf": 0.69}}, "Si_O_Si_bridges": 41, "oxygens_on_one_Si": 16, "O_O_bonds": 0}, "structure_from_the_learned_potentials": {"cell_angstrom": [10.5, 10.5, 29.0], "elements": "Si O Si O O O O O O Si O O O O Si Si O Si O Si O O O O Si O Si Si O O Si O O Si Si Si O O O Si O Si O O O Si Si Si Si O O O O O O O O O O O Si Si O O Si O O Si O O O O Hf O O O O O O O O O O O Hf Hf Hf O Hf O O O O O Hf Hf O O Hf O Hf O O O Hf O O O O Hf Hf O O Hf O O O O Hf Hf O O Hf Hf O O Hf O O Hf O O O Hf Hf O O O Hf O Hf O Hf O Lu O Be Lu Lu O O O O O Lu O O Lu Be O Lu O O", "tags": "1110101011001010111000011000011000001001101011011110011011100010000111001111212221121112122211122121222212112221222121112112111221111221122122221111111111111111111", "positions_angstrom": [[5.851, 8.556, 15.382], [0.227, 1.131, 10.687], [9.896, 6.839, 16.364], [9.895, 1.526, 6.395], [7.549, 2.236, 13.021], [2.95, 8.216, 5.673], [8.504, 6.233, 15.918], [3.954, 6.67, 9.098], [2.495, 1.101, 12.169], [0.901, 0.707, 12.153], [7.539, 0.433, 5.627], [5.524, 9.154, 5.598], [2.826, 8.772, 10.237], [8.316, 4.594, 8.039], [6.716, 9.036, 11.144], [4.426, 3.384, 8.921], [4.777, 1.964, 12.769], [7.249, 4.416, 9.232], [2.166, 2.764, 10.413], [0.412, 2.685, 6.938], [1.203, 8.597, 7.584], [1.874, 0.763, 8.562], [1.94, 2.366, 6.522], [7.087, 5.816, 10.085], [8.043, 6.228, 11.344], [10.326, 4.081, 6.373], [7.068, 9.426, 6.068], [8.041, 10.284, 8.668], [0.317, 2.795, 8.567], [5.434, 8.547, 10.276], [4.162, 2.848, 14.102], [9.375, 7.399, 7.618], [2.1, 6.208, 7.167], [9.219, 7.242, 6.001], [4.06, 9.236, 6.328], [2.875, 1.327, 7.372], [1.428, 7.106, 11.868], [3.12, 4.274, 8.592], [8.546, 5.795, 5.676], [0.652, 5.855, 11.147], [5.841, 7.13, 14.661], [1.636, 7.568, 6.394], [7.59, 7.758, 11.672], [5.764, 4.244, 8.568], [7.559, 3.312, 10.358], [3.27, 2.464, 11.627], [8.265, 1.59, 6.504], [4.131, 8.27, 9.372], [1.417, 8.502, 11.018], [4.553, 3.004, 10.561], [7.642, 9.992, 10.187], [0.289, 7.352, 5.468], [3.415, 0.221, 6.329], [9.583, 6.128, 10.844], [5.135, 4.193, 14.089], [9.588, 9.929, 8.332], [7.866, 5.09, 12.506], [7.073, 9.566, 15.006], [0.974, 9.588, 12.123], [7.849, 1.303, 8.082], [10.303, 8.498, 8.382], [2.657, 5.803, 8.642], [1.43, 5.742, 9.723], [7.112, 9.356, 7.7], [8.732, 4.411, 6.495], [4.313, 8.902, 7.879], [8.168, 8.371, 5.467], [1.143, 1.847, 9.567], [9.932, 6.053, 17.908], [0.222, 8.316, 9.929], [4.19, 2.051, 8.018], [7.878, 3.098, 6.002], [5.3, 5.538, 15.643], [9.844, 3.346, 17.491], [6.078, 0.368, 17.755], [7.913, 1.393, 15.635], [0.794, 4.239, 23.532], [4.223, 0.802, 19.937], [4.296, 4.24, 23.532], [0.795, 9.488, 23.533], [9.547, 1.83, 21.523], [4.395, 8.425, 19.146], [6.285, 9.959, 12.385], [7.796, 9.487, 23.532], [9.45, 1.887, 19.28], [4.23, 9.538, 17.442], [5.988, 7.061, 19.259], [4.297, 9.488, 23.532], [0.896, 4.486, 18.38], [6.046, 9.805, 21.713], [6.044, 1.832, 21.523], [9.547, 9.805, 21.712], [7.812, 5.877, 19.781], [3.322, 5.833, 15.507], [9.844, 2.079, 15.876], [2.545, 8.338, 23.103], [4.292, 7.048, 23.47], [5.059, 2.755, 18.189], [9.547, 3.088, 23.105], [10.292, 3.642, 14.697], [4.296, 5.673, 22.002], [7.798, 4.239, 23.533], [7.798, 7.046, 23.473], [4.297, 1.798, 23.48], [9.571, 7.339, 19.495], [2.545, 4.557, 21.714], [7.904, 8.329, 18.981], [2.854, 0.491, 17.72], [9.547, 4.552, 21.71], [6.046, 3.088, 23.106], [9.547, 8.337, 23.104], [5.933, 5.875, 17.652], [0.796, 7.046, 23.477], [4.297, 0.426, 22.007], [2.54, 7.084, 21.519], [4.303, 6.025, 19.921], [0.797, 1.797, 23.478], [0.841, 0.593, 19.662], [6.29, 2.294, 16.689], [6.529, 0.761, 13.836], [2.548, 1.835, 21.525], [7.869, 0.673, 19.939], [2.442, 1.769, 19.346], [2.546, 3.09, 23.107], [2.337, 5.832, 17.893], [0.843, 5.858, 19.952], [2.615, 7.195, 19.325], [6.047, 4.556, 21.715], [6.047, 7.081, 21.521], [6.048, 1.585, 19.462], [7.63, 2.786, 18.56], [2.586, 8.238, 17.257], [1.026, 1.13, 16.08], [7.797, 0.423, 22.005], [0.795, 5.675, 22.003], [0.786, 8.366, 19.284], [0.68, 3.096, 19.774], [7.796, 1.796, 23.475], [0.797, 0.425, 22.006], [9.5, 0.61, 17.703], [7.798, 5.672, 22.003], [9.549, 7.081, 21.521], [6.046, 8.338, 23.103], [2.547, 9.809, 21.716], [6.279, 3.618, 12.042], [6.046, 8.355, 17.028], [2.273, 2.067, 16.412], [7.931, 4.929, 17.655], [9.453, 3.335, 12.724], [0.83, 6.389, 15.704], [4.475, 9.41, 15.422], [2.899, 2.877, 15.174], [9.847, 8.441, 16.765], [5.177, 1.768, 15.097], [7.9, 9.641, 17.225], [0.645, 4.679, 12.273], [10.456, 1.439, 13.224], [0.897, 9.851, 17.638], [2.335, 6.65, 16.492], [3.065, 3.583, 12.839], [1.699, 4.687, 14.298], [6.767, 4.069, 16.075], [2.169, 2.992, 17.718]]}, "structure_after_r2SCAN": {"cell_angstrom": [10.5, 10.5, 29.0], "elements": "Si O Si O O O O O O Si O O O O Si Si O Si O Si O O O O Si O Si Si O O Si O O Si Si Si O O O Si O Si O O O Si Si Si Si O O O O O O O O O O O Si Si O O Si O O Si O O O O Hf O O O O O O O O O O O Hf Hf Hf O Hf O O O O O Hf Hf O O Hf O Hf O O O Hf O O O O Hf Hf O O Hf O O O O Hf Hf O O Hf Hf O O Hf O O Hf O O O Hf Hf O O O Hf O Hf O Hf O Lu O Be Lu Lu O O O O O Lu O O Lu Be O Lu O O", "tags": "1110101011001010111000011000011000001001101011011110011011100010000111001111212221121112122211122121222212112221222121112112111221111221122122221111111111111111111", "positions_angstrom": [[6.27, 8.551, 15.058], [0.189, 1.29, 10.78], [10.149, 6.945, 16.036], [9.895, 1.526, 6.395], [7.544, 2.16, 12.873], [2.95, 8.216, 5.673], [8.748, 6.366, 15.594], [3.954, 6.67, 9.098], [2.368, 1.259, 12.33], [0.847, 0.727, 12.22], [7.539, 0.433, 5.627], [5.524, 9.154, 5.598], [2.837, 8.774, 10.243], [8.316, 4.594, 8.039], [6.724, 9.01, 11.115], [4.426, 3.384, 8.921], [4.707, 1.933, 12.65], [7.255, 4.409, 9.217], [2.276, 2.666, 10.343], [0.412, 2.685, 6.938], [1.203, 8.597, 7.584], [1.874, 0.763, 8.562], [1.94, 2.366, 6.522], [7.05, 5.784, 10.097], [8.036, 6.215, 11.326], [10.326, 4.081, 6.373], [7.068, 9.426, 6.068], [8.041, 10.284, 8.668], [0.317, 2.795, 8.567], [5.45, 8.529, 10.242], [4.281, 2.907, 13.967], [9.375, 7.399, 7.618], [2.1, 6.208, 7.167], [9.219, 7.242, 6.001], [4.06, 9.236, 6.328], [2.875, 1.327, 7.372], [1.396, 7.099, 11.844], [3.12, 4.274, 8.592], [8.546, 5.795, 5.676], [0.62, 5.882, 11.058], [6.084, 7.155, 14.322], [1.636, 7.568, 6.394], [7.588, 7.738, 11.657], [5.764, 4.244, 8.568], [7.687, 3.315, 10.314], [3.312, 2.46, 11.617], [8.265, 1.59, 6.504], [4.135, 8.265, 9.364], [1.423, 8.51, 11.009], [4.611, 2.995, 10.515], [7.663, 9.977, 10.185], [0.289, 7.352, 5.468], [3.415, 0.221, 6.329], [9.557, 6.165, 10.771], [5.295, 4.212, 13.87], [9.588, 9.929, 8.332], [7.919, 5.043, 12.455], [7.571, 9.473, 14.73], [0.988, 9.625, 12.088], [7.849, 1.303, 8.082], [10.303, 8.498, 8.382], [2.657, 5.803, 8.642], [1.394, 5.791, 9.649], [7.112, 9.356, 7.7], [8.732, 4.411, 6.495], [4.313, 8.902, 7.879], [8.168, 8.371, 5.467], [1.143, 1.846, 9.568], [10.212, 6.129, 17.554], [0.222, 8.34, 9.93], [4.19, 2.051, 8.018], [7.878, 3.098, 6.002], [5.522, 5.605, 15.358], [10.126, 3.388, 17.158], [6.327, 0.413, 17.444], [8.065, 1.37, 15.449], [1.092, 4.316, 23.18], [4.508, 0.82, 19.599], [4.594, 4.317, 23.18], [1.093, 9.566, 23.18], [9.845, 1.907, 21.17], [4.673, 8.508, 18.746], [6.267, 9.923, 12.342], [8.093, 9.564, 23.179], [9.759, 1.968, 18.909], [4.548, 9.645, 17.05], [6.283, 7.138, 18.891], [4.595, 9.565, 23.18], [1.162, 4.542, 18.041], [6.344, 9.882, 21.36], [6.342, 1.909, 21.17], [9.845, 9.882, 21.359], [8.117, 5.942, 19.415], [3.568, 5.922, 15.187], [10.076, 2.005, 15.47], [2.843, 8.415, 22.751], [4.59, 7.125, 23.118], [5.292, 2.828, 17.956], [9.844, 3.165, 22.752], [10.423, 3.661, 14.412], [4.594, 5.75, 21.65], [8.096, 4.316, 23.18], [8.096, 7.123, 23.12], [4.595, 1.875, 23.127], [9.876, 7.413, 19.146], [2.843, 4.634, 21.362], [8.193, 8.399, 18.664], [3.19, 0.634, 17.309], [9.845, 4.629, 21.358], [6.344, 3.165, 22.753], [9.845, 8.414, 22.751], [6.204, 5.914, 17.332], [1.094, 7.123, 23.124], [4.595, 0.503, 21.654], [2.838, 7.161, 21.166], [4.591, 6.112, 19.568], [1.095, 1.874, 23.126], [1.17, 0.675, 19.281], [6.555, 2.429, 16.449], [6.628, 0.665, 13.81], [2.846, 1.912, 21.172], [8.18, 0.749, 19.582], [2.77, 1.861, 19.019], [2.844, 3.167, 22.755], [2.575, 5.95, 17.538], [1.119, 5.933, 19.606], [2.915, 7.27, 18.978], [6.345, 4.632, 21.362], [6.345, 7.158, 21.168], [6.329, 1.617, 19.142], [7.889, 2.847, 18.209], [2.9, 8.363, 16.807], [1.287, 1.158, 15.79], [8.095, 0.5, 21.653], [1.093, 5.752, 21.65], [1.102, 8.435, 18.937], [0.958, 3.183, 19.466], [8.094, 1.873, 23.122], [1.095, 0.502, 21.653], [9.798, 0.666, 17.364], [8.096, 5.749, 21.651], [9.847, 7.158, 21.168], [6.344, 8.415, 22.75], [2.845, 9.886, 21.363], [6.292, 3.567, 11.936], [6.316, 8.373, 16.705], [2.542, 2.048, 16.202], [8.241, 4.992, 17.313], [9.421, 3.304, 12.474], [1.07, 6.494, 15.362], [5.045, 9.65, 15.006], [3.018, 2.966, 14.982], [10.138, 8.531, 16.474], [5.325, 1.887, 14.952], [8.195, 9.742, 16.932], [0.657, 4.618, 12.059], [10.306, 1.293, 13.325], [1.21, 9.93, 17.298], [2.595, 6.765, 16.134], [3.187, 3.732, 12.666], [1.793, 4.755, 14.038], [7.038, 4.153, 15.742], [2.455, 3.08, 17.436]]}, "run_times": ["melt and quench of 2 cells with the learned potential PET-MAD, 64 runs (163 atoms): 2,660 to 5,688 s each on 4 vCPUs (AMD EPYC, Intel Xeon).", "r²SCAN relaxation, 128 runs (163 atoms): 134 to 571 s each on 16 vCPUs (AMD EPYC, Intel Xeon).", "HSE06 single point, 4 runs (163 atoms): 427 to 854 s each on 16 vCPUs (AMD EPYC, Intel Xeon)."]}